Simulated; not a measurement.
{"formula": "YAlSe3", "space_group": "Cm", "property": "spin–orbit splittings at the band edges", "method": {"name": "r²SCAN with spin–orbit coupling", "program": "dft", "known_error": "In our tests on 11 semiconductors with no atom heavier than tellurium, r²SCAN's split-off energies were typically 5% under the measured ones (in Carrier and Wei, arXiv:cond-mat/0403409), while its gaps are usually too narrow, and its spin splittings have had only one test against measurement (Sakano et al., arXiv:1205.3005)."}, "notes": ["The bands, and so the gap, were made self-consistent with spin–orbit coupling, with no atom moved.", "Coordinates of k are in the reciprocal axes of the conventional cell.", "The remaining notes are on the crystal's structure and ground state.", "The gap in r²SCAN+rVV10 is typically 20 to 30% too narrow, by our tests."], "caution": "The crystal's structure or ground state is in some doubt; see the notes after the results.", "structure": {"cell": {"a": 16.133, "b": 3.955, "c": 10.723, "beta": 126.13}, "sites": [["Y", "2a", 0, 0, 0], ["Y", "2a", 0.1904, 0, 0.4383], ["Al", "2a", 0.4638, 0, 0.346], ["Al", "2a", 0.4993, 0, 0.7284], ["Se", "2a", 0.1044, 0, 0.8538], ["Se", "2a", 0.3706, 0, 0.7832], ["Se", "2a", 0.3753, 0, 0.4601], ["Se", "2a", 0.6371, 0, 0.2042], ["Se", "2a", 0.6367, 0, 0.5634], ["Se", "2a", 0.9219, 0, 0.1875]], "relaxed_in": "r²SCAN+rVV10", "starting_structure": "a calculated one from the Alexandria database"}, "values": {"r²SCAN_gap_without_the_coupling_eV": 1.68, "r²SCAN_gap_with_the_coupling_eV": 1.67, "valence_top_at": "zone-boundary point k = (0, 0, 0.5)", "conduction_bottom_at": "zone-boundary point k = (1, 0, 0)", "valence_spin_splitting_meV": 0, "valence_spin_splitting_coefficient_α_eV_Å": 0.09, "conduction_spin_splitting_meV": 0, "conduction_spin_splitting_coefficient_α_eV_Å": "under 0.05"}, "ground_state": {"method": "r²SCAN+rVV10", "program": "dft", "energy_above_hull_meV_per_atom": 52, "magnetic_order": "none"}, "notes_on_the_results": {"notes": ["Without the coupling, neither edge is a threefold level that lies clear of the other bands, so no split-off energy is given.", "Spins at the valence edge: the band's two branches lie within 1 meV of each other. Near the zone-boundary point k = (0, 0, 0.5) they part by 2αk, with a linear coefficient α of 0.09 eV Å along [0 1 0] and next to nothing across it. The spins keep mostly to one axis, along [0 0 1]. Their component along it makes up 94% of their squared length, with each direction of k weighted by its splitting squared. Rashba's pattern makes up 71% of the spins' squared length, with the same weights.", "Spins at the conduction edge: the band's two branches lie within 1 meV of each other. Near the zone-boundary point k = (1, 0, 0) they have no splitting that is linear in k, or one with a coefficient under 0.05 eV Å. The fit gives about 0.028, which is too small to be resolved here.", "The remaining notes are on the crystal's structure and ground state.", "Another structure of this formula, one from Alexandria in space group Pm, lies 27 meV per atom below the crystal."]}, "run_times": {"this_property": ["r²SCAN single point, 2 runs (10 atoms): 18 s (40 k-points) and 46 s (160 k-points) on 4 vCPUs (Intel Xeon).", "r²SCAN single point with band energies, 2 runs (10 atoms, 40 k-points): 14 s (bands at 10 k-points) and 46 s (bands at 60 k-points) on 4 vCPUs (Intel Xeon).", "r²SCAN+SOC single point with band energies (10 atoms, 40 k-points, with a search for the band edges over many further k-points): 50 s on 16 vCPUs (Intel Xeon).", "Together these used 22 vCPU-minutes."]}}